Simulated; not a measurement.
{"formula": "Ni3Sn4", "space_group": "C2/m", "property": "relaxed structure and ground state", "method": {"name": "MS2", "program": "VASP 6.6.1", "in_general": "The crystal is relaxed with density functional theory in VASP, a plane-wave PAW code, using MS2, a meta-GGA functional, with spin. DFT starts from a learned potential's guess (PET-MAD or PET-OMat) where that lies near the starting structure, and from the starting structure too where the guess goes far. A few collinear magnetic orders are tried wherever a moment survives, and the relaxation keeps the starting symmetry unless such an order lowers it. All this is at 0 K, for perfectly ordered crystals, without zero-point energy, spin–orbit coupling, a Hubbard U or long-range dispersion forces. VASP gives the energies, forces and stresses, and our own optimiser moves the atoms and the cell, with the stress corrected for the finite cutoff. In our tests, runs on one structure settled in states up to 0.17 eV per atom apart, and volumes were up to 8% too small."}, "structure": {"cell": {"a": 12.058, "b": 4.037, "c": 5.191, "beta": 105.51}, "sites": [["Ni", "2a", 0, 0, 0], ["Ni", "4i", 0.2152, 0, 0.3362], ["Sn", "4i", 0.1716, 0, 0.8107], ["Sn", "4i", 0.428, 0, 0.6874]], "relaxed_in": "MS2", "starting_structure": "a measured one from the Crystallography Open Database", "before_relaxation": {"space_group": "C2/m", "cell": {"a": 12.214, "b": 4.06, "c": 5.219, "beta": 105}, "sites": [["Ni", "2a", 0, 0, 0], ["Ni", "4i", 0.2147, 0, 0.3369], ["Sn", "4i", 0.1718, 0, 0.8123], ["Sn", "4i", 0.4286, 0, 0.6864]]}}, "values": {"volume_Å3_per_atom": 17.39, "density_g_per_cm3": 8.88, "formation_energy_eV_per_atom": -0.257, "band_gap_eV": 0.0, "magnetic_order": "none"}, "measured": ["Measured at an unlisted temperature: a = 12.214 Å, b = 4.060 Å, c = 5.219 Å and β = 105.00° (Jeitschko and Jaberg, Acta Crystallographica B 38, 598, 1982; COD 2106093). The relaxed volume is 2.6% smaller. In the measured cell, the relaxed fractional coordinates put every atom within 0.01 Å of its measured place."], "notes_on_the_results": {"notes": ["Relaxed Ni₃Sn₄: space group C2/m, 7 atoms in the primitive cell, 17.39 Å³ per atom, 8.88 g/cm³", "Neighbours: Ni1 has 6 Sn (2 at 2.52 and 4 at 2.59 Å) and 2 Ni at 2.71 Å. Ni2 has 3 Ni (2 at 2.63 and 1 at 2.71 Å) and 7 Sn at 2.64 to 2.72 Å. Sn1 has 5 Ni at 2.52 to 2.66 Å and 5 Sn (2 at 3.09, 2 at 3.25 and 1 at 3.32 Å). Sn2 has 5 Ni (2 at 2.59, 2 at 2.64 and 1 at 2.72 Å) and 5 Sn (1 at 2.93, 3 at 3.25 and 1 at 3.32 Å).", "Formation energy: −0.257 eV per atom, from ferromagnetic fcc Ni (space group Fm-3m) and white Sn (space group I4_1/amd; MS2 puts this form 43 meV per atom lower than grey Sn).", "Magnetism: no moments. No lower state came from starting with parallel spins.", "Band gap (MS2): none, so it is a metal. The density of states at the Fermi level, averaged over about 0.1 eV, is 0.39 per eV per atom."]}, "run_times": {"this_calculation": ["VASP, MS2 single point, 2 runs (7 atoms, light settings): 9.1 min (48 k-points, spin-polarised) and 9.5 min (200 k-points) on 4 vCPUs (AMD EPYC).", "VASP, MS2 single point, 3 runs (7 atoms): from 7.0 min (200 k-points, spin-polarised, light settings) to 9.9 min (420 k-points) on 16 vCPUs, summing to 24 min.", "The learned potential PET-OMat, finite-difference Hessian to precondition DFT's relaxation, 2 runs (7 atoms): 6 to 9 s each on 4 vCPUs (AMD EPYC).", "VASP, MS2 relaxation, 2 runs (7 atoms): 9.5 min (160 k-points, 4 steps) and 22 min (420 k-points, 3 steps) on 16 vCPUs (AMD EPYC).", "VASP, MS2 single point with band energies (7 atoms, 420 k-points, bands at 282 k-points): 19 min on 16 vCPUs (Intel Xeon).", "Together these used 21 vCPU-hours."]}}